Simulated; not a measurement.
{"material": "amorphous SiO₂/largely crystalline HfO₂ with an oxide layer of 50% B and 50% Sc", "family": "dipole layers between amorphous silica and largely crystalline hafnia", "design": {"dopant": "B", "codopant": "Sc", "share": 50}, "added_cations_1e14_per_cm2": {"B": 3.63, "Sc": 3.63}, "method": "Learned potentials made this structure. NEP89 quenched the two films, and PET-MAD relaxed them, and then, with every mass set to 25 u, melted the middle of the stack at 5000 K, held it at 3200 K for 4.5 ps, cooled it to 1400 K in 9 ps and then to 100 K, and relaxed it. r²SCAN at 500 eV (PAW, Γ point, dipole correction) then relaxed it for up to 12 steps, towards 0.12 eV/Å. Atoms tagged 0 stayed where the potentials put them, and those tagged 2 moved as one body. The undoped stacks' and crystalline oxides' values were calculated beforehand in the DFT code, with the same PAW files. A threshold shift is the vacuum step of a blank, which is the same stack with a layer of HfO₂, less this stack's.", "check_against_measurements": "This method missed its check: for six elements, differences between mean shifts were 0.32 V off, where 0.25 was allowed and predicting no change gives 0.44. That supports a large change's direction, and not its size. The other quantities are unchecked. No measured shift was compared for B. Measured with Sc alone, in other stacks: −0.05 V for a whole film of its oxide, with fixed charge taken out (Adachi et al., ECS Transactions 11(4), 157, 2007).", "limits": "There is no silicon channel, gate metal or fixed charge, and the layer was put at the interface by hand. The potentials have no explicit long-range electrostatics. PET-MAD's energies favour large dipoles more than r²SCAN's do, so it probably exaggerates differences between layers. The slab's free faces can set its gap. The melt's height is fixed by an assumed volume for each oxide, which the added thickness mostly repeats.", "note": "This is one small glass. Its step scatters from glass to glass by 0.6 to 1.2 V, depending on the layer, so only the mean of many is a prediction. A state's shares are as the DFT code divides it among the atoms, and another division would give other shares.", "zero_of_the_shifts": "The blank only adds HfO₂ to HfO₂, which should shift nothing, yet its vacuum step lies 0.26 ± 0.05 V from that of the stack with no layer, for an unknown cause. So the zero of these shifts is unsure by about that much, and those from the blank were mostly more negative than the measured ones. This layer's mean shift is negative from the blank and positive from the stack with no layer, so the calculation doesn't show which way it moves a threshold.", "threshold_shift_of_all_cells_V": {"mean": -0.208, "standard_error": 0.075, "cells": 126, "mean_from_the_stack_with_no_layer": 0.061}, "r2SCAN": {"vacuum_step_hafnia_less_silica_eV": 0.072, "slab_gap_eV": 4.371, "highest_filled_state_shares": {"Si": 0.0, "O": 0.95, "Hf": 0.03, "Sc": 0.02, "B": 0.0}, "lowest_empty_state_shares": {"Si": 0.01, "O": 0.27, "Hf": 0.21, "Sc": 0.51, "B": 0.0}, "threshold_shift_V": -0.468, "largest_force_left_eV_per_angstrom": 0.088, "dopants": {"B": {"effective_coordination_number": 2.98, "oxygen_bond_angstrom": 1.372, "share_of_its_oxygens_on_Si": 0.36, "share_of_its_oxygens_on_Hf": 0.55}, "Sc": {"effective_coordination_number": 4.97, "oxygen_bond_angstrom": 2.094, "share_of_its_oxygens_on_Si": 0.25, "share_of_its_oxygens_on_Hf": 0.81}}, "Si_O_Si_bridges": 42, "oxygens_on_one_Si": 12, "O_O_bonds": 0}, "structure_from_the_learned_potentials": {"cell_angstrom": [10.5, 10.5, 30.0], "elements": "Si O O Si Si Si Si O O Si Si O Si O O O O O O Si O O Si O O O O Si O Si O Si O O O O O O Si O O O Si O Si O Si Si O Si O Si Si O O Si O O O O O O O Si O Si O O O O O O O O O O Hf O O O O O O Hf Hf O Hf Hf Hf Hf O Hf O O Hf Hf Hf O O O O O O Hf Hf O O O O O O O Hf O O Hf O O O O O Hf O Hf O O O O O O O Hf O Hf O Hf Hf O O O Hf O Hf Hf Sc Sc Sc B O Sc O O O O O B B B O O O O O O", "tags": "11100111110010101000110110011010100010101011100001110010100110110111010111121121121111111211121121112122112111212211122121112212122112112111221111111111111111111111", "positions_angstrom": [[9.741, 0.34, 14.048], [4.049, 4.748, 10.766], [3.227, 7.531, 11.014], [3.596, 3.694, 6.854], [5.059, 10.08, 8.674], [7.533, 3.892, 12.725], [3.179, 5.933, 11.442], [8.284, 0.415, 14.73], [10.311, 1.884, 13.735], [2.261, 8.582, 11.843], [6.963, 6.134, 8.441], [6.933, 4.547, 8.732], [9.962, 9.492, 11.141], [4.485, 0.013, 5.464], [0.819, 2.005, 17.767], [4.47, 0.942, 7.978], [6.408, 2.684, 17.132], [0.477, 1.61, 8.121], [4.698, 9.013, 7.526], [1.615, 8.083, 7.313], [4.351, 3.612, 14.043], [10.146, 5.697, 9.608], [4.222, 6.594, 6.807], [10.488, 3.57, 11.458], [7.815, 3.64, 11.13], [10.227, 4.294, 7.463], [6.672, 10.283, 8.841], [3.794, 0.68, 11.245], [2.625, 2.016, 15.386], [5.058, 1.201, 6.461], [7.553, 4.966, 15.575], [3.952, 9.093, 6.062], [10.182, 0.106, 9.996], [4.401, 7.62, 5.526], [2.312, 8.982, 6.104], [0.42, 6.954, 7.241], [2.268, 8.042, 13.411], [8.428, 6.353, 7.739], [4.198, 3.326, 9.934], [5.656, 6.439, 7.549], [0.753, 8.512, 11.245], [4.059, 3.789, 8.402], [5.163, 2.279, 13.659], [3.302, 2.061, 10.499], [7.172, 3.258, 9.682], [4.502, 2.638, 6.01], [7.608, 0.792, 7.942], [0.862, 3.185, 7.938], [8.03, 2.126, 8.813], [7.647, 7.583, 11.171], [9.75, 10.07, 12.646], [0.605, 4.676, 10.452], [9.959, 5.845, 7.98], [2.048, 3.235, 6.838], [8.594, 8.785, 10.661], [10.395, 0.1, 8.375], [6.953, 6.917, 9.872], [1.39, 3.783, 9.365], [3.802, 5.15, 6.206], [4.504, 10.142, 10.188], [3.558, 9.994, 15.917], [8.996, 0.065, 7.513], [3.499, 5.991, 13.042], [3.804, 1.08, 16.008], [0.916, 9.347, 8.114], [10.496, 3.411, 13.063], [5.697, 2.712, 10.093], [6.432, 8.072, 12.165], [6.688, 1.162, 6.626], [1.62, 5.585, 11.282], [2.917, 7.122, 7.722], [8.696, 6.701, 12.091], [6.41, 8.408, 20.829], [4.622, 4.744, 16.271], [0.347, 6.24, 17.306], [6.779, 0.194, 24.536], [5.876, 5.59, 14.919], [8.705, 9.869, 19.75], [8.709, 5.97, 22.896], [7.373, 7.103, 18.831], [9.145, 4.19, 17.639], [9.973, 3.93, 22.155], [10.427, 5.561, 19.634], [7.821, 3.044, 18.585], [0.663, 4.291, 18.147], [1.551, 3.336, 19.867], [7.098, 0.975, 16.251], [9.787, 7.397, 18.666], [0.165, 2.319, 21.243], [5.306, 5.77, 23.406], [9.166, 7.473, 20.771], [5.652, 2.176, 21.498], [8.526, 7.067, 16.892], [3.619, 9.362, 23.364], [6.714, 10.003, 19.61], [10.366, 5.871, 21.614], [7.645, 7.548, 22.19], [6.561, 1.579, 19.703], [8.634, 1.334, 17.419], [6.372, 10.025, 17.381], [6.691, 4.772, 24.38], [9.348, 2.346, 19.748], [0.411, 7.471, 22.66], [5.539, 9.813, 23.346], [4.717, 3.788, 18.052], [7.795, 7.683, 14.073], [7.453, 2.637, 22.446], [4.005, 5.255, 19.6], [6.233, 6.018, 21.602], [3.589, 7.618, 20.963], [2.031, 2.433, 22.281], [4.008, 1.694, 17.524], [2.783, 0.505, 22.109], [6.104, 7.841, 23.516], [0.904, 8.287, 19.905], [2.836, 8.731, 19.361], [10.306, 9.071, 17.596], [6.424, 0.226, 21.729], [4.665, 4.057, 22.383], [0.986, 0.665, 20.237], [3.552, 6.502, 23.908], [3.054, 4.168, 21.154], [0.368, 10.458, 15.189], [9.442, 5.481, 15.871], [8.588, 9.228, 22.807], [9.932, 0.762, 22.251], [2.064, 10.27, 18.081], [8.944, 2.357, 24.485], [6.581, 5.14, 13.055], [1.88, 5.596, 21.874], [4.499, 1.248, 22.932], [2.499, 1.532, 19.01], [2.621, 4.054, 17.451], [8.221, 0.886, 23.367], [6.083, 6.906, 16.831], [10.237, 9.236, 21.511], [8.345, 4.013, 23.581], [4.945, 8.526, 18.864], [3.507, 0.051, 20.293], [6.382, 4.482, 19.052], [2.502, 7.629, 22.664], [1.498, 9.56, 22.412], [5.527, 6.679, 19.855], [2.69, 4.316, 15.298], [0.688, 1.988, 15.776], [10.062, 0.422, 18.579], [1.52, 9.086, 16.512], [2.749, 6.828, 13.862], [2.903, 7.935, 17.487], [4.792, 8.519, 16.842], [4.093, 2.639, 20.045], [6.734, 2.584, 13.363], [9.008, 4.007, 13.477], [5.479, 7.584, 14.358], [2.526, 6.35, 15.105], [8.82, 6.973, 13.443], [6.528, 7.834, 13.516], [7.29, 6.996, 17.467], [5.194, 1.342, 15.092], [9.837, 6.544, 14.215], [0.548, 4.028, 15.968], [1.382, 3.911, 13.681], [4.619, 1.234, 12.541], [2.66, 10.164, 11.84]]}, "structure_after_r2SCAN": {"cell_angstrom": [10.5, 10.5, 30.0], "elements": "Si O O Si Si Si Si O O Si Si O Si O O O O O O Si O O Si O O O O Si O Si O Si O O O O O O Si O O O Si O Si O Si Si O Si O Si Si O O Si O O O O O O O Si O Si O O O O O O O O O O Hf O O O O O O Hf Hf O Hf Hf Hf Hf O Hf O O Hf Hf Hf O O O O O O Hf Hf O O O O O O O Hf O O Hf O O O O O Hf O Hf O O O O O O O Hf O Hf O Hf Hf O O O Hf O Hf Hf Sc Sc Sc B O Sc O O O O O B B B O O O O O O", "tags": "11100111110010101000110110011010100010101011100001110010100110110111010111121121121111111211121121112122112111212211122121112212122112112111221111111111111111111111", "positions_angstrom": [[9.621, 0.159, 13.873], [4.001, 4.634, 10.781], [3.23, 7.42, 10.998], [3.596, 3.694, 6.854], [5.059, 10.08, 8.674], [7.478, 3.808, 12.672], [3.152, 5.829, 11.443], [8.15, 0.254, 14.498], [10.211, 1.689, 13.509], [2.215, 8.465, 11.772], [6.963, 6.134, 8.441], [6.933, 4.547, 8.732], [9.944, 9.35, 11.011], [4.485, 0.013, 5.464], [0.722, 1.696, 17.541], [4.47, 0.942, 7.978], [6.288, 2.414, 16.949], [0.477, 1.61, 8.121], [4.698, 9.013, 7.526], [1.615, 8.083, 7.313], [4.295, 3.466, 13.894], [10.141, 5.701, 9.602], [4.222, 6.594, 6.807], [10.377, 3.516, 11.349], [7.801, 3.586, 11.092], [10.227, 4.294, 7.463], [6.672, 10.283, 8.841], [3.717, 0.58, 11.179], [2.541, 1.786, 15.13], [5.058, 1.201, 6.461], [7.387, 4.704, 15.417], [3.952, 9.093, 6.062], [10.17, 0.075, 9.986], [4.401, 7.62, 5.526], [2.312, 8.982, 6.104], [0.42, 6.954, 7.241], [2.132, 7.905, 13.332], [8.428, 6.353, 7.739], [4.166, 3.248, 9.913], [5.656, 6.439, 7.549], [0.753, 8.396, 11.069], [4.059, 3.789, 8.402], [5.128, 2.146, 13.54], [3.254, 1.966, 10.418], [7.143, 3.241, 9.658], [4.502, 2.638, 6.01], [7.608, 0.792, 7.942], [0.862, 3.185, 7.938], [8.03, 2.126, 8.813], [7.599, 7.569, 11.122], [9.663, 9.806, 12.532], [0.568, 4.654, 10.441], [9.959, 5.845, 7.98], [2.048, 3.235, 6.838], [8.595, 8.66, 10.462], [10.395, 0.1, 8.375], [6.856, 6.887, 9.867], [1.39, 3.783, 9.365], [3.802, 5.15, 6.206], [4.45, 10.046, 10.149], [3.45, 9.759, 15.656], [8.996, 0.065, 7.513], [3.466, 5.888, 13.045], [3.698, 0.839, 15.763], [0.916, 9.347, 8.114], [10.422, 3.245, 12.938], [5.676, 2.661, 10.048], [6.432, 8.132, 12.134], [6.688, 1.162, 6.626], [1.578, 5.521, 11.314], [2.917, 7.122, 7.722], [8.628, 6.678, 12.037], [6.298, 8.095, 20.633], [4.493, 4.554, 16.11], [0.238, 5.911, 17.11], [6.684, -0.142, 24.307], [5.758, 5.442, 14.782], [8.61, 9.547, 19.502], [8.614, 5.635, 22.666], [7.255, 6.849, 18.649], [9.032, 3.871, 17.401], [9.878, 3.594, 21.925], [10.31, 5.236, 19.426], [7.709, 2.761, 18.386], [0.531, 3.971, 17.957], [1.459, 3.011, 19.647], [6.99, 0.722, 16.069], [9.705, 7.087, 18.455], [0.068, 1.987, 21.015], [5.211, 5.435, 23.176], [9.074, 7.145, 20.553], [5.551, 1.853, 21.276], [8.425, 6.741, 16.721], [3.524, 9.026, 23.134], [6.61, 9.673, 19.404], [10.266, 5.534, 21.403], [7.55, 7.213, 21.96], [6.488, 1.261, 19.492], [8.527, 1.049, 17.222], [6.273, 9.743, 17.144], [6.596, 4.436, 24.15], [9.267, 2.088, 19.514], [0.316, 7.136, 22.43], [5.444, 9.477, 23.116], [4.604, 3.522, 17.857], [7.669, 7.498, 14.063], [7.358, 2.301, 22.217], [3.896, 4.94, 19.396], [6.122, 5.693, 21.364], [3.484, 7.304, 20.717], [1.936, 2.098, 22.051], [3.886, 1.418, 17.285], [2.688, 0.17, 21.879], [6.009, 7.505, 23.286], [0.806, 7.982, 19.66], [2.742, 8.437, 19.109], [10.237, 8.741, 17.343], [6.329, -0.11, 21.499], [4.57, 3.722, 22.153], [0.869, 0.346, 19.982], [3.457, 6.166, 23.678], [2.947, 3.83, 20.94], [0.231, 10.261, 15.014], [9.313, 5.17, 15.668], [8.492, 8.892, 22.578], [9.836, 0.426, 22.022], [1.97, 9.964, 17.838], [8.848, 2.022, 24.256], [6.521, 5.066, 12.918], [1.784, 5.261, 21.644], [4.404, 0.912, 22.703], [2.402, 1.223, 18.771], [2.5, 3.756, 17.251], [8.126, 0.551, 23.137], [5.988, 6.664, 16.646], [10.145, 8.904, 21.294], [8.25, 3.678, 23.351], [4.85, 8.268, 18.642], [3.396, -0.26, 20.062], [6.285, 4.213, 18.841], [2.407, 7.294, 22.434], [1.402, 9.225, 22.182], [5.402, 6.387, 19.647], [2.583, 4.118, 15.142], [0.616, 1.734, 15.575], [9.968, 0.095, 18.331], [1.431, 8.769, 16.253], [2.598, 6.686, 13.803], [2.834, 7.669, 17.237], [4.722, 8.312, 16.598], [4.004, 2.32, 19.805], [6.693, 2.482, 13.268], [8.966, 3.881, 13.443], [5.355, 7.519, 14.259], [2.274, 6.172, 14.998], [8.728, 6.874, 13.402], [6.442, 7.774, 13.468], [7.189, 6.723, 17.294], [5.112, 1.142, 14.908], [9.747, 6.41, 14.139], [0.446, 3.744, 15.756], [1.339, 3.714, 13.494], [4.607, 1.116, 12.411], [2.598, 10.055, 11.789]]}, "run_times": ["melt and quench of 2 cells with the learned potential PET-MAD, 64 runs (164 atoms): 2,344 to 6,112 s each on 4 vCPUs (AMD EPYC, Intel Xeon).", "r²SCAN relaxation, 128 runs (164 atoms): 100 to 1,274 s each on 16 vCPUs (AMD EPYC, Intel Xeon).", "HSE06 single point, 4 runs (164 atoms): 484 to 896 s each on 16 vCPUs (AMD EPYC, Intel Xeon)."]}